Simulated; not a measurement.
{"formula": "CdNbO3F", "space_group": "P2_1/m", "property": "electric field gradients and quadrupole couplings", "method": {"name": "r²SCAN", "program": "dft", "known_error": "In our tests on 74 crystals, 83 quadrupole couplings of various elements lay typically 10% from the measured ones, and within 25% four times in five, though small ones can be far off."}, "notes": ["The gradients are for atoms at rest. Vzz is the tensor's principal value of largest size. A coupling is the size of eQVzz/h, for the isotope's tabulated quadrupole moment Q (Stone, IAEA, INDC(NDS)-0833, 2021). A site's number counts its element's sites in the structure's order.", "The remaining notes are on the crystal's structure and ground state.", "In a wide-gap oxide of Ti, V, Nb, Ta, Mo or W, the gap in r²SCAN is typically 0 to 15% below the measured edge of absorption, by our tests."], "caution": "Some of these results are doubtful; see the notes after them.", "values": {"sites": {"Cd": {"Vzz_1e21_V_per_m2": -11.5, "asymmetry": 0.84}, "Nb": {"Vzz_1e21_V_per_m2": 4.64, "asymmetry": 0.58, "Vzz_axis": "at 48° to its shortest bond (to O)", "isotope": "93Nb", "quadrupole_coupling_size_MHz": 35.9, "highest_NQR_line_MHz": 5.82}, "O1": {"Vzz_1e21_V_per_m2": 1.95, "asymmetry": 0.85, "isotope": "17O", "quadrupole_coupling_size_MHz": 1.21, "highest_NQR_line_MHz": 0.326}, "O2": {"Vzz_1e21_V_per_m2": -1.52, "asymmetry": 0.99, "isotope": "17O", "quadrupole_coupling_size_MHz": 0.94, "highest_NQR_line_MHz": 0.249}, "O3": {"Vzz_1e21_V_per_m2": 3.05, "asymmetry": 0.39, "isotope": "17O", "quadrupole_coupling_size_MHz": 1.89, "highest_NQR_line_MHz": 0.551}, "F": {"Vzz_1e21_V_per_m2": -5.81, "asymmetry": 0.64}}}, "structure": {"cell": {"a": 6.658, "b": 3.746, "c": 7.091, "beta": 110.73}, "sites": [["Cd", "2e", 0.1358, 0.25, 0.2089], ["Nb", "2e", 0.3402, 0.25, 0.7925], ["O", "2e", 0.1023, 0.25, 0.8814], ["O", "2e", 0.2078, 0.25, 0.5287], ["O", "2e", 0.5768, 0.25, 0.134], ["F", "2e", 0.6456, 0.25, 0.7581]], "relaxed_in": "r²SCAN", "starting_structure": "a calculated one from the Open Quantum Materials Database"}, "ground_state": {"method": "r²SCAN", "program": "dft", "energy_above_hull_meV_per_atom": 17, "magnetic_order": "none"}, "notes_on_the_results": {"notes": ["By Löwdin's projections, Nb's d orbitals hold 3.05 electrons, and dxy + dx²−y² − (dxz + dyz)/2 − dz² is +0.02, with z along the axis of Vzz. These counts move charge from anions to cations, so they compare only between sites with like neighbours, and to about 0.03 electron. A positive imbalance makes Vzz more positive, but uneven p orbitals, which aren't counted, often outweigh it.", "Where the asymmetry is near 1, Vzz's sign and axis say little.", "The remaining notes are on the crystal's structure and ground state.", "The crystal's relaxation began in space group P-1 with 12 atoms in the primitive cell, and ended within 0.03 Å of the higher symmetry of space group P2_1/m."]}, "run_times": {"this_property": ["r²SCAN single point with electric field gradients (12 atoms, 240 k-points): 26 s on 4 vCPUs (Intel Xeon).", "r²SCAN single point (12 atoms, 240 k-points): 37 s on 4 vCPUs (Intel Xeon).", "Together these used 4.2 vCPU-minutes."]}}